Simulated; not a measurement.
{"formula": "HfTiNi2", "space_group": "R-3m", "property": "relaxed structure and formation energy", "method": {"name": "r²SCAN", "program": "dft", "known_error": "On alloys and other crystals with few anions or none in our tests, it missed measured formation enthalpies by 0.05 eV per atom and volumes by 1.5% on average. Its competing phases and elements may have used any of our builds. Put on one zero, their energies agreed within 0.13 meV per atom in nine of ten, but about one magnetic run in fifty ended in another state."}, "notes": ["A learned potential took the relaxation's first steps, and DFT finished it. No distortion of lower symmetry was looked for, except any that an order of spins or orbitals brings, so the crystal may be unstable against one.", "The values with spin–orbit coupling rest on a further run, with no atom moved. All the others leave it out.", "The hull is built from a list of measured and predicted phases of these elements, in the same method. Most of those were relaxed by a learned potential and then loosely by DFT, which in a few left the potential's cell as it was.", "In our tests the cohesive energies of 22 transition metals missed by 0.4 eV per atom on average, and a compound carries its elements' errors in proportion.", "The states at the Fermi level are averaged over about 0.1 eV.", "The formation energy is relative to hcp Hf, ω-Ti (lower in r²SCAN than its usual form) and ferromagnetic fcc Ni."], "caution": "Some of these results are doubtful; see the notes after them.", "structure": {"cell": {"a": 4.162, "c": 11.998}, "sites": [["Hf", "3a", 0, 0, 0], ["Ti", "3b", 0, 0, 0.5], ["Ni", "6c", 0, 0, 0.2173]], "relaxed_in": "r²SCAN", "before_relaxation": {"source": "a calculated one from the Alexandria database", "space_group": "R-3m", "cell": {"a": 4.205, "c": 11.951}, "sites": [["Hf", "3a", 0, 0, 0], ["Ti", "3b", 0, 0, 0.5], ["Ni", "6c", 0, 0, 0.2197]]}}, "values": {"formation_energy_eV_per_atom": -0.388, "energy_above_hull_meV_per_atom": 62, "cohesive_energy_eV_per_atom": 5.48, "band_gap_eV": 0.0, "states_at_fermi_level_per_eV_per_atom": 0.52, "unenhanced_sommerfeld_coefficient_mJ_per_K2_per_mol_of_atoms": 1.23, "density_g_per_cm3": 9.52, "volume_Å3_per_atom": 15.0, "magnetic_order": "none", "formation_energy_with_spin_orbit_eV_per_atom": -0.392, "band_gap_with_spin_orbit_eV": 0.0, "states_at_fermi_level_with_spin_orbit_per_eV_per_atom": 0.51, "dimensions_of_bonding": 3, "is_polar": false, "nearest_neighbours_Å": {"Ti–Ni": 2.48, "Hf–Ni": 2.61}, "neighbours": {"Hf": "8 Ni (2 at 2.61 and 6 at 2.78 Å) and 6 Ti at 3.13 Å", "Ti": "6 Ni at 2.48 Å and 6 Hf at 3.13 Å", "Ni": "3 Ti at 2.48 Å, 4 Hf (1 at 2.61 and 3 at 2.78 Å) and 3 Ni at 2.69 Å"}, "lowest_mixture_of_other_formulas": [{"formula": "HfNi", "space_group": "Cmcm", "share_of_atoms": 0.5, "formation_energy_eV_per_atom": -0.5, "structure_is_from": "the Materials Project"}, {"formula": "TiNi", "space_group": "Cmcm", "share_of_atoms": 0.5, "formation_energy_eV_per_atom": -0.4, "structure_is_from": "the Materials Project"}], "energy_above_that_mixture_meV_per_atom": 62}, "notes_on_the_results": {"notes": ["Another structure of this formula, one from Alexandria in space group P2_1/m, lies 61 meV per atom below the crystal. That structure has a formation energy of −0.449 eV per atom and 14.7 Å³ per atom, and is listed with 8 atoms in its primitive cell. On its own mesh of k-points, that structure's gap is zero in r²SCAN.", "No lower state came from starting with parallel or opposed spins."]}, "run_times": {"relaxation_and_ground_state": ["The learned potential PET-OMat, first guess at the structure, which DFT may not use (4 atoms): 13 s on 4 vCPUs (AMD EPYC).", "r²SCAN single point, 8 runs: from 8 s (4 atoms, 196 k-points, spin-polarised) to 25 s (8 atoms, 392 k-points, spin-polarised, light settings) on 4 vCPUs (Intel Xeon), summing to 98 s.", "r²SCAN single point, 2 runs (8 atoms, spin-polarised, light settings): 13 s (392 k-points) and 13 s (350 k-points) on 16 vCPUs (Intel Xeon).", "r²SCAN relaxation (4 atoms, 9×9×9 k-mesh, 6 steps): 19 s on 4 vCPUs (Intel Xeon).", "r²SCAN relaxation (4 atoms, 3,584 k-points, 6 steps): 22 s on 16 vCPUs (Intel Xeon).", "r²SCAN single point with band energies (4 atoms, 800 k-points, bands at 366 k-points): 22 s on 4 vCPUs (Intel Xeon).", "r²SCAN single point with density of states (4 atoms, 14×14×14 k-mesh): 31 s on 4 vCPUs (Intel Xeon).", "r²SCAN+SOC single point with density of states (4 atoms, 14×14×14 k-mesh): 22 s on 16 vCPUs (Intel Xeon).", "Together these used 31 vCPU-minutes."]}}